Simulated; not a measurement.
{"formula": "LuOI", "space_group": "P4/nmm", "property": "band gap", "method": {"name": "HSE06, without phonons or spin–orbit coupling, but for the values that name the coupling", "program": "dft"}, "notes": ["HSE06's band edges were sought on its k-mesh, at points where the ground state's bands lie at or near their edges, and where its own levels pointed to a narrower gap. So a place that symmetry doesn't fix is usually taken from those bands, and is only rough.", "The change that spin–orbit coupling makes to the gap is from HSE06 made self-consistent with it.", "Coordinates of k are in the reciprocal axes of the conventional cell."], "values": {"band_gap_eV": 4.2, "gap_type": "indirect", "valence_top_at": "near k = (0.38, 0, 0)", "conduction_bottom_at": "M", "least_direct_gap_eV": 4.57, "least_direct_gap_at": "Γ", "band_gap_with_spin_orbit_eV": 3.99, "least_direct_gap_with_spin_orbit_eV": 4.17}, "structure": {"origin_choice": 2, "cell": {"a": 3.842, "c": 9.159}, "sites": [["Lu", "2c", 0.25, 0.25, 0.116], ["O", "2a", 0.75, 0.25, 0], ["I", "2c", 0.25, 0.25, 0.6788]], "relaxed_in": "r²SCAN+rVV10", "starting_structure": "a measured one from the Crystallography Open Database"}, "ground_state": {"method": "r²SCAN+rVV10", "program": "dft", "energy_above_hull_meV_per_atom": 0, "band_gap_eV": 3.62, "band_gap_with_spin_orbit_eV": 3.42, "magnetic_order": "none"}, "notes_on_the_results": {"on_the_method": {"known_error": "In our tests on crystals other than halides to which it gave 4 to 6 eV, HSE06 missed 14 measured band gaps by 0.4 eV on average, nearly always too narrow, and 28 edges of absorption by as much, either way."}}, "run_times": {"this_property": ["HSE06 single point with band energies, 2 runs (6 atoms, 36 k-points): 7 s (bands at 2 k-points) and 12 s (bands at 4 k-points) on 16 vCPUs (AMD EPYC).", "HSE06+SOC single point with band energies (6 atoms, 36 k-points, bands at 2 k-points): 47 s on 16 vCPUs (AMD EPYC).", "Together these used 18 vCPU-minutes."]}}